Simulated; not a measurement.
{"formula": "KNaLaTaO5", "space_group": "P4/nmm", "property": "band gap", "method": {"name": "HSE06, without phonons or spin–orbit coupling, but for the values that name the coupling", "program": "dft"}, "notes": ["The change that spin–orbit coupling makes to the gap is from HSE06 made self-consistent with it."], "values": {"band_gap_eV": 5.15, "gap_type": "indirect", "valence_top_at": "R", "conduction_bottom_at": "Z", "least_direct_gap_eV": 5.21, "least_direct_gap_at": "Z", "band_gap_with_spin_orbit_eV": 5.15, "least_direct_gap_with_spin_orbit_eV": 5.21}, "structure": {"origin_choice": 2, "cell": {"a": 5.801, "c": 8.272}, "sites": [["K", "2a", 0.75, 0.25, 0], ["Na", "2c", 0.25, 0.25, 0.2408], ["La", "2b", 0.75, 0.25, 0.5], ["Ta", "2c", 0.25, 0.25, 0.7463], ["O", "2c", 0.25, 0.25, 0.9684], ["O", "8j", 0.0218, 0.0218, 0.6763]], "relaxed_in": "r²SCAN", "starting_structure": "a calculated one from the Materials Project"}, "ground_state": {"method": "r²SCAN", "program": "dft", "energy_above_hull_meV_per_atom": 0, "band_gap_eV": 4.13, "band_gap_with_spin_orbit_eV": 4.12, "magnetic_order": "none"}, "notes_on_the_results": {"on_the_method": {"known_error": "In our tests on 35 oxides of early transition metals to which it gave over 4 eV, HSE06's gap was always wider than the measured one, mostly an edge of absorption, by 1.0 eV on average."}}, "run_times": {"this_property": ["HSE06 single point (18 atoms, 32 k-points): 8 s on 16 vCPUs (AMD EPYC).", "HSE06 single point with band energies (18 atoms, 18 k-points, bands at 1 k-point): 15 s on 16 vCPUs (AMD EPYC).", "HSE06+SOC single point with band energies (18 atoms, 18 k-points, bands at 1 k-point): 63 s on 16 vCPUs (AMD EPYC).", "Together these used 23 vCPU-minutes."]}}